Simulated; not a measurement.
{"series": "SiF2N(CH3)2* → N(CH3)2* + SiF2*, on the clean faces of conductors", "what_changes": "the face", "about": "These values are gathered from the members' own records, and the series may have further members that aren't given here. A pair of members is compared in the methods that have both. The methods disagree on it if two put it in opposite orders, each by more than any stated margin, and it's otherwise too close to tell if one is within that margin. Signs are counted likewise. A percentage is null where the mean size is within the margin. Agreement between methods doesn't show that they're right.", "quantities": [{"quantity": "the reaction's energy, in eV", "methods_and_checks": ["Plane-wave PAW DFT. rev-vdW-DF2 made the structures and vibrations, from starts that learned potentials proposed, and r²SCAN+rVV10, optB88-vdW and RPBE are single points on those structures. optB88-vdW is close kin to rev-vdW-DF2, so their agreement shows little, and RPBE has no dispersion, so it binds large fragments too weakly. A star marks what is adsorbed. Each fragment is alone in its cell on a clean face, where a film that grows is crowded and rough. Energies are electronic, with no zero-point energy unless they say so. Against 9 binding energies of H, O and small molecules on Ru, Rh and Ir, derived from measurements, the mean absolute error was 0.33 eV (29% of the mean size) in rev-vdW-DF2, 0.49 (43%) in r²SCAN+rVV10, 0.33 (29%) in optB88-vdW and 0.29 (25%) in RPBE. In rev-vdW-DF2, all of them were too strong. RPBE's error is mostly that of NH₃ and two alkanes, which it binds too weakly or not at all. In rev-vdW-DF2, 7 differences between them of over 0.2 eV (0.61 on average) were 25% off, and 100% had the right sign. So rev-vdW-DF2 missed our pass mark (0.2 eV and 25%, with differences under 50% off and 85% right in sign). Trends between faces are barely tested. No measured case had a halogen, a precursor or a large ligand, or was on Mo or a compound."], "members": [{"member": "C49-TiSi₂(021)", "rev-vdW-DF2": -0.22, "r²SCAN+rVV10": -0.31, "optB88-vdW": -0.17, "RPBE": -0.31}, {"member": "C54-TiSi₂(111)", "rev-vdW-DF2": 0.55, "r²SCAN+rVV10": 0.58, "optB88-vdW": 0.6, "RPBE": 0.62}, {"member": "C54-TiSi₂(131)", "rev-vdW-DF2": 0.27, "r²SCAN+rVV10": 0.38, "optB88-vdW": 0.26, "RPBE": 0.06}, {"member": "CoSi(100)", "rev-vdW-DF2": 0.59, "r²SCAN+rVV10": 0.71, "optB88-vdW": 0.62, "RPBE": 0.47}, {"member": "CoSi₂(110)", "rev-vdW-DF2": 0.16, "r²SCAN+rVV10": 0.13, "optB88-vdW": 0.19, "RPBE": 0.18}, {"member": "CoSi₂(111)", "rev-vdW-DF2": 0.58, "r²SCAN+rVV10": 0.53, "optB88-vdW": 0.63, "RPBE": 0.58}, {"member": "CsCl-type RuSi(110)", "rev-vdW-DF2": 0.87, "r²SCAN+rVV10": 1.0, "optB88-vdW": 0.87, "RPBE": 0.81}, {"member": "HfSi(210)", "rev-vdW-DF2": 0.63, "optB88-vdW": 0.63, "RPBE": 0.39}, {"member": "IrSi(011)", "rev-vdW-DF2": 0.38, "r²SCAN+rVV10": 0.43, "optB88-vdW": 0.4, "RPBE": 0.15}, {"member": "MnP-type RhSi(011)", "rev-vdW-DF2": 0.43, "r²SCAN+rVV10": 0.56, "optB88-vdW": 0.42, "RPBE": 0.19}, {"member": "Mo₃Si(110)", "rev-vdW-DF2": 0.66, "r²SCAN+rVV10": 0.74, "optB88-vdW": 0.7, "RPBE": 0.61}, {"member": "Mo₅Si₃(110)", "rev-vdW-DF2": -0.24, "r²SCAN+rVV10": -0.16, "optB88-vdW": -0.21, "RPBE": -0.28}, {"member": "NbSi₂(10-12)", "rev-vdW-DF2": 0.35, "r²SCAN+rVV10": 0.45, "optB88-vdW": 0.37, "RPBE": 0.38}, {"member": "NiSi(010)", "rev-vdW-DF2": 0.12, "r²SCAN+rVV10": 0.07, "optB88-vdW": 0.14, "RPBE": 0.0}, {"member": "NiSi(111)", "rev-vdW-DF2": 0.24, "r²SCAN+rVV10": 0.29, "optB88-vdW": 0.21, "RPBE": -0.02}, {"member": "NiSi₂(111)", "rev-vdW-DF2": 0.36, "r²SCAN+rVV10": 0.47, "optB88-vdW": 0.34, "RPBE": 0.12}, {"member": "PtSi(011)", "rev-vdW-DF2": 0.23, "r²SCAN+rVV10": 0.31, "optB88-vdW": 0.22, "RPBE": -0.04}, {"member": "TaSi₂(10-12)", "rev-vdW-DF2": 0.5, "r²SCAN+rVV10": 0.58, "optB88-vdW": 0.52, "RPBE": 0.55}, {"member": "Ti₅Si₃(0001)", "note": "SiF2N(CH3)2* has no spin in r²SCAN+rVV10, which would make the slab a stronger magnet. Its energy includes rev-vdW-DF2's change with spin less the clean slab's, of -0.02 eV. SiF2N(CH3)2* had the program's warning on its electronic state: unconfirmed state. N(CH3)2* has no spin in r²SCAN+rVV10, which would make the slab a stronger magnet. Its energy includes rev-vdW-DF2's change with spin less the clean slab's, of -0.04 eV. N(CH3)2* had the program's warning on its electronic state: unconfirmed state. SiF2* has no spin in r²SCAN+rVV10, which would make the slab a stronger magnet. Its energy includes rev-vdW-DF2's change with spin less the clean slab's, of -0.01 eV. SiF2* had the program's warning on its electronic state: unconfirmed state.", "rev-vdW-DF2": -0.09, "r²SCAN+rVV10": -0.01, "optB88-vdW": 0.01, "RPBE": 0.35}, {"member": "ZrSi₂(021)", "rev-vdW-DF2": -0.44, "r²SCAN+rVV10": -0.43, "optB88-vdW": -0.32, "RPBE": -0.26}, {"member": "hexagonal MoSi₂(10-11)", "rev-vdW-DF2": 0.09, "r²SCAN+rVV10": 0.1, "optB88-vdW": 0.11, "RPBE": -0.03}, {"member": "tetragonal MoSi₂(110)", "rev-vdW-DF2": 0.64, "r²SCAN+rVV10": 0.84, "optB88-vdW": 0.67, "RPBE": 0.47}, {"member": "tetragonal MoSi₂(112)", "rev-vdW-DF2": 0.5, "r²SCAN+rVV10": 0.58, "optB88-vdW": 0.46, "RPBE": 0.17}, {"member": "tetragonal WSi₂(112)", "rev-vdW-DF2": 0.44, "r²SCAN+rVV10": 0.53, "optB88-vdW": 0.41, "RPBE": 0.11}, {"member": "δ-Ni₂Si(100)", "rev-vdW-DF2": 0.6, "r²SCAN+rVV10": 0.66, "optB88-vdW": 0.64, "RPBE": 0.76}]}, {"quantity": "the barrier, as the rise from the reactants to the highest of them, the top and the products, in eV", "methods_and_checks": ["Plane-wave PAW DFT. rev-vdW-DF2 made the structures and vibrations, from starts that learned potentials proposed, and r²SCAN+rVV10, optB88-vdW and RPBE are single points on those structures. optB88-vdW is close kin to rev-vdW-DF2, so their agreement shows little, and RPBE has no dispersion, so it binds large fragments too weakly. A star marks what is adsorbed. Each fragment is alone in its cell on a clean face, where a film that grows is crowded and rough. Energies are electronic, with no zero-point energy unless they say so. Against 15 barriers of small molecules on Ru, Rh, Ir and NiAl, derived from measurements (three are those of functionals that match molecular beams, one of them RPBE), the mean absolute error was 0.41 eV (46% of the mean size) in rev-vdW-DF2, 0.50 (55%) in r²SCAN+rVV10, 0.35 (39%) in optB88-vdW and 0.16 (18%) in RPBE. On average rev-vdW-DF2 put the 7 from the gas 0.56 eV (77%) too low, the 5 splittings on the surface 0.29 eV (31%) too low and the 3 recombinations 0.28 eV (22%) too high. In rev-vdW-DF2, 29 differences between them of over 0.2 eV (0.87 on average) were 58% off, and 86% had the right sign. So rev-vdW-DF2 missed our pass mark (0.2 eV and 25%, with differences under 50% off and 85% right in sign). RPBE met it. Trends between faces are barely tested. No measured case had a halogen, a precursor or a large ligand, or was on Mo or a silicide."], "members": [{"member": "C49-TiSi₂(021)", "r²SCAN+rVV10": 0.76, "RPBE": 0.43}, {"member": "C54-TiSi₂(111)", "rev-vdW-DF2": 0.82, "r²SCAN+rVV10": 0.89, "optB88-vdW": 0.83, "RPBE": 0.71}, {"member": "C54-TiSi₂(131)", "rev-vdW-DF2": 0.51, "r²SCAN+rVV10": 0.59, "optB88-vdW": 0.51, "RPBE": 0.44}, {"member": "CoSi(100)", "rev-vdW-DF2": 0.86, "r²SCAN+rVV10": 0.95, "optB88-vdW": 0.86, "RPBE": 0.83}, {"member": "CoSi₂(110)", "note": "On a rigid slab the saddle has no imaginary mode, so its lowest one is left out of the rates.", "rev-vdW-DF2": 0.69, "r²SCAN+rVV10": 0.8, "optB88-vdW": 0.65, "RPBE": 0.69}, {"member": "CoSi₂(111)", "rev-vdW-DF2": 0.93, "r²SCAN+rVV10": 0.98, "optB88-vdW": 0.91, "RPBE": 0.92}, {"member": "CsCl-type RuSi(110)", "rev-vdW-DF2": 1.1, "r²SCAN+rVV10": 1.28, "optB88-vdW": 1.0, "RPBE": 0.95}, {"member": "HfSi(210)", "rev-vdW-DF2": 0.7, "r²SCAN+rVV10": 0.86, "optB88-vdW": 0.69, "RPBE": 0.57}, {"member": "IrSi(011)", "rev-vdW-DF2": 0.54, "r²SCAN+rVV10": 0.63, "optB88-vdW": 0.55, "RPBE": 0.49}, {"member": "MnP-type RhSi(011)", "rev-vdW-DF2": 0.51, "r²SCAN+rVV10": 0.63, "optB88-vdW": 0.51, "RPBE": 0.44}, {"member": "Mo₃Si(110)", "rev-vdW-DF2": 0.92, "r²SCAN+rVV10": 0.97, "optB88-vdW": 0.93, "RPBE": 0.87}, {"member": "Mo₅Si₃(110)", "rev-vdW-DF2": 0.76, "r²SCAN+rVV10": 0.87, "optB88-vdW": 0.8, "RPBE": 0.52}, {"member": "NbSi₂(10-12)", "rev-vdW-DF2": 0.99, "r²SCAN+rVV10": 1.08, "optB88-vdW": 0.99, "RPBE": 0.94}, {"member": "NiSi(010)", "rev-vdW-DF2": 0.65, "r²SCAN+rVV10": 0.62, "optB88-vdW": 0.66, "RPBE": 0.62}, {"member": "NiSi(111)", "rev-vdW-DF2": 0.85, "r²SCAN+rVV10": 0.89, "optB88-vdW": 0.84, "RPBE": 0.84}, {"member": "NiSi₂(111)", "rev-vdW-DF2": 0.6, "r²SCAN+rVV10": 0.64, "optB88-vdW": 0.61, "RPBE": 0.59}, {"member": "PtSi(011)", "rev-vdW-DF2": 0.66, "r²SCAN+rVV10": 0.76, "optB88-vdW": 0.66, "RPBE": 0.66}, {"member": "TaSi₂(10-12)", "rev-vdW-DF2": 0.79, "r²SCAN+rVV10": 0.9, "optB88-vdW": 0.77, "RPBE": 0.69}, {"member": "Ti₅Si₃(0001)", "note": "SiF2N(CH3)2* has no spin in r²SCAN+rVV10, which would make the slab a stronger magnet. Its energy includes rev-vdW-DF2's change with spin less the clean slab's, of -0.02 eV. SiF2N(CH3)2* had the program's warning on its electronic state: unconfirmed state. N(CH3)2* has no spin in r²SCAN+rVV10, which would make the slab a stronger magnet. Its energy includes rev-vdW-DF2's change with spin less the clean slab's, of -0.04 eV. N(CH3)2* had the program's warning on its electronic state: unconfirmed state. SiF2* has no spin in r²SCAN+rVV10, which would make the slab a stronger magnet. Its energy includes rev-vdW-DF2's change with spin less the clean slab's, of -0.01 eV. SiF2* had the program's warning on its electronic state: unconfirmed state. The top has no spin in r²SCAN+rVV10, which would make the slab a stronger magnet. Its energy includes rev-vdW-DF2's change with spin less the clean slab's, of -0.01 eV. The top had the program's warning on its electronic state: unconfirmed state. ", "rev-vdW-DF2": 1.22, "r²SCAN+rVV10": 1.42, "optB88-vdW": 1.22, "RPBE": 1.27}, {"member": "ZrSi₂(021)", "rev-vdW-DF2": 0.67, "r²SCAN+rVV10": 0.86, "optB88-vdW": 0.74, "RPBE": 0.86}, {"member": "hexagonal MoSi₂(10-11)", "rev-vdW-DF2": 0.7, "r²SCAN+rVV10": 0.83, "optB88-vdW": 0.67, "RPBE": 0.69}, {"member": "tetragonal MoSi₂(110)", "rev-vdW-DF2": 0.94, "r²SCAN+rVV10": 1.11, "optB88-vdW": 0.95, "RPBE": 0.98}, {"member": "tetragonal MoSi₂(112)", "rev-vdW-DF2": 0.69, "r²SCAN+rVV10": 0.82, "optB88-vdW": 0.65, "RPBE": 0.55}, {"member": "tetragonal WSi₂(112)", "rev-vdW-DF2": 0.67, "r²SCAN+rVV10": 0.83, "optB88-vdW": 0.64, "RPBE": 0.53}, {"member": "δ-Ni₂Si(100)", "note": "The minimum just after the top lies 0.26 eV below the products apart, so the way back from there is that much higher.", "rev-vdW-DF2": 1.24, "r²SCAN+rVV10": 1.39, "optB88-vdW": 1.28, "RPBE": 1.26}]}]}